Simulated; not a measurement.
{"material": "amorphous Si₀.₈Ca₀.₂O₁.₃₁N₀.₃₃ on GaN", "family": "amorphous insulators on GaN and silicon carbide", "design": {"channel": "GaN", "host": "Si", "guest": "Ca", "share": 0.2, "nitrogen": 0.2}, "what": "band alignment of amorphous Si₀.₈Ca₀.₂O₁.₃₁N₀.₃₃ on GaN(0001)", "method": "The line-up is the mean of 10 stacks in r²SCAN, and the insulator's edges are the median of 6 vibrating cells in dielectric-dependent PBE0. All were quenched with the learned potential PET-MAD. The channel's edges are HSE06's, with spin–orbit coupling. The code is our DFT code, but for the channel's lattice and spin–orbit shift and the permittivity, which are VASP's. The interfaces are abrupt, with no interlayer. A stack has a gap if r²SCAN gives it over 0.3 eV at its one k-point. The others are averaged in, and the barriers are unsound if they are the majority. The optical permittivity is from r²SCAN in VASP.", "check_against_measurements": {"summary": "Barriers for holes were compared with 18 photoemission values from three groups, mostly of simple oxides on GaN. A change of insulator within one group's values was 0.63 eV off, against 1.03 eV for predicting no change, but among the metal oxides alone it was hardly better than predicting no change. Barriers for electrons failed the same check (1.6 eV off, no better than no change), and oxynitrides, the interface's own dipole and the other properties are unchecked.", "properties": {"barrier for holes": {"bar": "missed, with an error in a change of 0.63 eV, where 0.5 was allowed and predicting no change gives 1.03", "least_change_taken_as_resolved": "0.65 eV"}}, "failed": {"barrier for electrons": "an error in a change of 1.63 eV, against a bar of 0.50 and 1.60 for predicting no change"}}, "known_limit": "Against 12 measured cases on GaN and SiC, ten of this method's conduction edges were within about 0.8 eV, as often high as low. MgO's was about 3 eV too low, and that of an oxide of Al and Ti 1.5 eV too high. So a change in the barrier for electrons between insulators was no better than predicting none.", "caveats": ["By our own rule, a cell is partly crystallised if its cations' strongest Bragg peak is over half a perfect crystal's. Glassy ones have 0.15 to 0.4 of it, and some lie between.", "The hybrid's gaps of these glasses can miss those of real films by about 2 eV either way. Silica's is 9.9 eV against a measured 8.9 (Afanas'ev and Stesmans, 2000), and MgO's barriers on GaN are 2.3 eV for holes and 0.1 for electrons, against a measured 1.2 and 2.8 (Supardan and colleagues, 2019)."], "against_photoemission": "This very pair wasn't compared. In the check's SiO₂ on GaN, the barrier for holes is within 0.1 eV of the median of 2 series of measurements (whose values span 1.2 eV). Nitrogen moves the valence edge, and this design may miss by another amount.", "percent_of_stacks_with_a_gap": 40.0, "channel_gap_ev": 3.154, "values": {"electron_barrier_ev": null, "hole_barrier_ev": null, "insulator_gap_ev": 6.89, "density_g_cm3": 2.523, "optical_permittivity": 2.58}, "standard_errors_of_sampling": {"electron_barrier_ev": 0.193, "hole_barrier_ev": 0.241, "insulator_gap_ev": 0.157, "density_g_cm3": 0.035, "optical_permittivity": 0.03}, "partly_crystallised_but_counted_with_the_rest": {"stacks": "0 of 10", "cells_of_the_glass": "0 of 6"}, "definitions": "The barrier for holes is the channel's valence edge less the insulator's, and that for electrons is the insulator's conduction edge less the channel's. By our own rule, the glass's valence edge passes over one filled level for every 20 anions, which in oxides usually puts it 0.2 to 0.7 eV under the highest, and with nitrogen can put it further. Its conduction edge passes over up to as many empty levels that are spread over fewer than ten atoms.", "notes_on_the_results": {"why_null": "Most of this design's stacks have no gap, so charge can cross their interfaces and pin the line-up. The mean barriers are left null, as are those of each stack with no gap."}, "run_times": ["r²SCAN and HSE06 on the channel's crystal in our DFT code (4 atoms): 11 s on 16 vCPUs (Intel Xeon).", "melt, quench and vibrations of the glass with PET-MAD, 6 runs (119 atoms): 2,065 to 2,385 s each on 4 vCPUs (AMD EPYC).", "r²SCAN relaxation of the glass in our DFT code, 6 runs (119 atoms): 214 to 523 s each on 16 vCPUs (Intel Xeon).", "levels of the glass in our DFT code, once with HSE06 and twice with dielectric-dependent PBE0, 6 runs (119 atoms): 252 to 469 s each on 16 vCPUs (Intel Xeon).", "melt and quench of the insulator on the channel with PET-MAD, 10 runs (308 atoms): 1,116 to 2,116 s each on 16 vCPUs (AMD EPYC, Intel Xeon).", "r²SCAN relaxation of the stack in our DFT code, 10 runs (398 atoms): 508 to 1,209 s each on 16 vCPUs (Intel Xeon)."]}